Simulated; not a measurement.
{"material": "amorphous SiO₂/largely crystalline HfO₂ with an oxide layer of 50% Ca and 50% Zr", "family": "dipole layers between amorphous silica and largely crystalline hafnia", "design": {"dopant": "Zr", "codopant": "Ca", "share": 50}, "added_cations_1e14_per_cm2": {"Ca": 3.63, "Zr": 3.63}, "method": "Learned potentials made this structure. NEP89 quenched the two films, and PET-MAD relaxed them, and then, with every mass set to 25 u, melted the middle of the stack at 5000 K, held it at 3200 K for 4.5 ps, cooled it to 1400 K in 9 ps and then to 100 K, and relaxed it. r²SCAN at 500 eV (PAW, Γ point, dipole correction) then relaxed it for up to 12 steps, towards 0.12 eV/Å. Atoms tagged 0 stayed where the potentials put them, and those tagged 2 moved as one body. The undoped stacks' and crystalline oxides' values were calculated beforehand in the DFT code, with the same PAW files. A threshold shift is the vacuum step of a blank, which is the same stack with a layer of HfO₂, less this stack's.", "check_against_measurements": "This method missed its check: for six elements, differences between mean shifts were 0.32 V off, where 0.25 was allowed and predicting no change gives 0.44. That supports a large change's direction, and not its size. The other quantities are unchecked. No measured shift was compared for Ca. No measured shift was compared for Zr.", "limits": "There is no silicon channel, gate metal or fixed charge, and the layer was put at the interface by hand. The potentials have no explicit long-range electrostatics. PET-MAD's energies favour large dipoles more than r²SCAN's do, so it probably exaggerates differences between layers. The slab's free faces can set its gap. The melt's height is fixed by an assumed volume for each oxide, which the added thickness mostly repeats.", "note": "This is one small glass. Its step scatters from glass to glass by 0.6 to 1.2 V, depending on the layer, so only the mean of many is a prediction. A state's shares are as the DFT code divides it among the atoms, and another division would give other shares.", "zero_of_the_shifts": "The blank only adds HfO₂ to HfO₂, which should shift nothing, yet its vacuum step lies 0.26 ± 0.05 V from that of the stack with no layer, for an unknown cause. So the zero of these shifts is unsure by about that much, and those from the blank were mostly more negative than the measured ones.", "threshold_shift_of_all_cells_V": {"mean": -0.482, "standard_error": 0.075, "cells": 127, "mean_from_the_stack_with_no_layer": -0.213}, "r2SCAN": {"vacuum_step_hafnia_less_silica_eV": -1.257, "slab_gap_eV": 3.827, "highest_filled_state_shares": {"O": 0.94, "Si": 0.0, "Hf": 0.02, "Zr": 0.02, "Ca": 0.02}, "lowest_empty_state_shares": {"O": 0.39, "Si": 0.0, "Hf": 0.61, "Zr": 0.0, "Ca": 0.0}, "threshold_shift_V": 0.166, "largest_force_left_eV_per_angstrom": 0.089, "dopants": {"Ca": {"effective_coordination_number": 4.01, "oxygen_bond_angstrom": 2.317, "share_of_its_oxygens_on_Si": 0.33, "share_of_its_oxygens_on_Hf": 0.67}, "Zr": {"effective_coordination_number": 5.21, "oxygen_bond_angstrom": 2.112, "share_of_its_oxygens_on_Si": 0.25, "share_of_its_oxygens_on_Hf": 0.75}}, "Si_O_Si_bridges": 42, "oxygens_on_one_Si": 12, "O_O_bonds": 0}, "structure_from_the_learned_potentials": {"cell_angstrom": [10.5, 10.5, 29.0], "elements": "O O O Si O O Si Si O O O O O O Si O O Si Si O O O Si O O Si Si Si Si O O O Si Si O O O O O O O O O Si O Si O O O O O O Si Si Si O Si O Si O Si O O Si O Si Si O O O O O O O Hf Hf O O O Hf O O O Hf O Hf Hf O O O O Hf O Hf O O Hf O Hf O Hf O O Hf O Hf O O O O O O Hf O O O O Hf Hf Hf O O O O O Hf O Hf O O O Hf Hf Hf O O Hf O Hf O O O O O Zr O Zr O O O Ca O O Zr O O Ca Ca O Zr O Ca O O", "tags": "01010100010011000111100111110000001010000111001100110011100000001111001121211112211112222111111121111222212212222111221122211112121121122122112111111111111111111111", "positions_angstrom": [[1.491, 1.993, 8.765], [2.207, 4.126, 10.267], [9.067, 2.102, 5.26], [3.189, 5.599, 14.221], [9.126, 8.83, 7.417], [2.486, 4.136, 13.93], [10.117, 4.784, 8.141], [3.852, 3.66, 6.428], [1.049, 8.034, 7.484], [5.233, 8.389, 9.974], [8.272, 7.332, 5.417], [5.706, 0.946, 7.986], [7.123, 2.116, 9.741], [0.197, 10.251, 8.64], [5.2, 6.271, 7.043], [8.322, 10.027, 5.222], [3.523, 3.583, 7.989], [1.563, 0.03, 12.288], [4.371, 4.68, 16.843], [4.288, 5.415, 15.455], [6.66, 8.623, 12.104], [2.605, 4.09, 5.516], [10.39, 8.672, 8.42], [1.174, 0.597, 10.855], [1.165, 6.308, 11.475], [0.436, 1.042, 9.53], [6.224, 9.39, 10.748], [0.874, 4.794, 10.926], [1.323, 4.971, 5.891], [8.034, 4.657, 5.613], [4.728, 7.453, 6.037], [4.507, 6.543, 8.49], [7.152, 0.854, 8.738], [3.943, 8.838, 6.333], [2.664, 7.922, 10.13], [4.949, 4.838, 6.339], [10.258, 4.882, 9.723], [9.481, 3.463, 7.437], [6.614, 1.457, 5.541], [8.233, 0.871, 7.519], [0.058, 4.29, 5.151], [7.306, 9.978, 9.637], [4.214, 6.321, 13.15], [3.949, 7.933, 9.152], [1.112, 4.947, 7.519], [1.286, 8.006, 5.871], [9.645, 1.894, 9.937], [3.76, 2.103, 10.276], [4.82, 10.1, 5.906], [6.773, 6.34, 7.304], [4.951, 3.173, 16.826], [10.483, 7.991, 9.884], [9.26, 3.594, 5.82], [5.319, 1.043, 6.396], [2.73, 2.928, 9.276], [2.05, 6.54, 14.924], [4.239, 1.21, 11.612], [9.29, 6.03, 7.502], [9.034, 8.709, 5.793], [0.013, 8.662, 5.143], [8.076, 6.075, 6.42], [2.578, 8.879, 5.483], [1.52, 6.485, 5.394], [8.101, 0.973, 5.896], [5.41, 0.215, 11.139], [1.254, 7.817, 10.92], [8.359, 2.255, 10.857], [8.528, 6.692, 13.081], [3.565, 8.89, 7.912], [4.25, 2.17, 6.0], [0.253, 5.663, 18.031], [8.133, 1.402, 12.158], [6.907, 5.405, 23.15], [0.353, 1.903, 21.152], [4.195, 5.642, 23.25], [2.176, 8.569, 19.235], [6.684, 4.905, 12.947], [3.157, 9.555, 20.96], [5.84, 1.207, 18.161], [4.311, 1.74, 23.29], [8.219, 0.291, 23.292], [8.742, 10.246, 18.427], [7.55, 4.179, 19.973], [9.517, 8.716, 19.478], [5.181, 10.328, 15.865], [6.976, 7.333, 22.464], [1.412, 3.598, 21.681], [5.273, 7.355, 23.683], [10.492, 3.523, 23.27], [10.131, 1.322, 15.781], [0.935, 9.049, 15.45], [8.804, 2.866, 16.092], [9.33, 3.581, 14.276], [1.095, 0.203, 16.608], [8.307, 1.313, 20.903], [2.966, 4.619, 17.645], [9.569, 9.113, 23.086], [2.26, 4.032, 19.926], [3.87, 5.211, 19.577], [10.052, 3.537, 19.322], [9.736, 1.438, 19.321], [8.035, 8.091, 23.857], [8.322, 6.215, 21.319], [9.185, 5.142, 22.844], [5.702, 1.989, 21.857], [1.106, 3.819, 18.036], [2.725, 2.149, 22.208], [4.905, 5.43, 21.436], [0.495, 10.209, 20.007], [2.34, 5.055, 22.687], [2.989, 0.032, 23.449], [8.494, 9.046, 21.375], [6.397, 3.911, 21.702], [5.132, 3.584, 19.787], [0.854, 1.709, 18.134], [0.517, 8.832, 17.929], [10.268, 6.802, 23.33], [4.184, 8.969, 22.92], [7.699, 6.734, 16.799], [4.193, 1.082, 16.935], [4.642, 3.69, 23.765], [5.503, 0.05, 23.41], [8.03, 3.33, 22.748], [7.241, 1.831, 15.643], [0.451, 7.408, 20.068], [9.29, 5.406, 19.59], [8.309, 2.187, 18.025], [9.396, 1.834, 22.627], [8.493, 7.086, 18.714], [0.217, 0.385, 23.237], [2.905, 6.867, 20.285], [6.53, 3.211, 18.336], [6.839, 0.15, 21.784], [8.751, 4.745, 12.801], [8.124, 3.85, 11.109], [2.888, 7.383, 23.146], [1.698, 0.253, 21.716], [2.441, 1.539, 15.775], [1.304, 6.86, 21.938], [5.809, 8.804, 21.517], [2.757, 7.533, 17.619], [0.05, 5.158, 21.283], [0.846, 8.829, 22.053], [0.531, 3.708, 16.143], [0.962, 7.25, 16.496], [2.931, 10.281, 17.834], [7.241, 10.39, 16.825], [7.762, 4.607, 17.063], [0.203, 4.048, 12.175], [1.126, 8.907, 12.169], [6.702, 0.757, 13.693], [3.172, 0.21, 12.314], [0.91, 0.94, 13.421], [1.047, 2.779, 14.42], [5.243, 5.564, 17.926], [7.926, 9.792, 15.115], [9.532, 8.608, 14.141], [5.742, 3.759, 11.32], [4.956, 2.201, 12.629], [6.35, 6.832, 13.254], [9.416, 7.125, 15.952], [4.657, 8.06, 16.381], [6.685, 8.468, 17.336], [6.453, 7.019, 15.172]]}, "structure_after_r2SCAN": {"cell_angstrom": [10.5, 10.5, 29.0], "elements": "O O O Si O O Si Si O O O O O O Si O O Si Si O O O Si O O Si Si Si Si O O O Si Si O O O O O O O O O Si O Si O O O O O O Si Si Si O Si O Si O Si O O Si O Si Si O O O O O O O Hf Hf O O O Hf O O O Hf O Hf Hf O O O O Hf O Hf O O Hf O Hf O Hf O O Hf O Hf O O O O O O Hf O O O O Hf Hf Hf O O O O O Hf O Hf O O O Hf Hf Hf O O Hf O Hf O O O O O Zr O Zr O O O Ca O O Zr O O Ca Ca O Zr O Ca O O", "tags": "01010100010011000111100111110000001010000111001100110011100000001111001121211112211112222111111121111222212212222111221122211112121121122122112111111111111111111111", "positions_angstrom": [[1.491, 1.993, 8.765], [2.255, 4.152, 10.229], [9.067, 2.102, 5.26], [3.297, 5.766, 14.066], [9.126, 8.83, 7.417], [2.598, 4.305, 13.787], [10.117, 4.784, 8.141], [3.852, 3.66, 6.428], [1.049, 8.034, 7.484], [5.287, 8.382, 9.948], [8.272, 7.332, 5.417], [5.706, 0.946, 7.986], [7.136, 2.115, 9.738], [0.21, 10.254, 8.605], [5.2, 6.271, 7.043], [8.322, 10.027, 5.222], [3.523, 3.583, 7.989], [1.626, 0.069, 12.27], [4.53, 4.916, 16.685], [4.426, 5.6, 15.272], [6.742, 8.683, 12.055], [2.605, 4.09, 5.516], [10.39, 8.672, 8.42], [1.19, 0.567, 10.826], [1.203, 6.329, 11.454], [0.443, 1.031, 9.515], [6.265, 9.414, 10.705], [0.937, 4.816, 10.896], [1.323, 4.971, 5.891], [8.034, 4.657, 5.613], [4.728, 7.453, 6.037], [4.507, 6.543, 8.49], [7.152, 0.854, 8.738], [3.943, 8.838, 6.333], [2.702, 7.96, 10.143], [4.949, 4.838, 6.339], [10.286, 4.902, 9.723], [9.481, 3.463, 7.437], [6.614, 1.457, 5.541], [8.233, 0.871, 7.519], [0.058, 4.29, 5.151], [7.356, 9.971, 9.601], [4.316, 6.437, 12.963], [3.976, 7.946, 9.154], [1.112, 4.947, 7.519], [1.286, 8.006, 5.871], [9.66, 1.897, 9.901], [3.766, 2.099, 10.246], [4.82, 10.1, 5.906], [6.773, 6.34, 7.304], [5.104, 3.409, 16.693], [10.512, 8.018, 9.894], [9.26, 3.594, 5.82], [5.319, 1.043, 6.396], [2.738, 2.922, 9.264], [2.173, 6.721, 14.769], [4.292, 1.225, 11.564], [9.29, 6.03, 7.502], [9.034, 8.709, 5.793], [0.013, 8.662, 5.143], [8.076, 6.075, 6.42], [2.578, 8.879, 5.483], [1.52, 6.485, 5.394], [8.101, 0.973, 5.896], [5.446, 0.24, 11.05], [1.29, 7.849, 10.924], [8.389, 2.266, 10.835], [8.612, 6.808, 12.98], [3.565, 8.89, 7.912], [4.25, 2.17, 6.0], [0.44, 5.924, 17.87], [8.218, 1.404, 12.133], [7.104, 5.686, 22.998], [0.547, 2.19, 20.995], [4.392, 5.924, 23.098], [2.355, 8.843, 19.073], [6.79, 4.991, 12.898], [3.347, 9.845, 20.794], [5.972, 1.438, 18.034], [4.509, 2.021, 23.137], [8.416, 0.572, 23.14], [8.939, 10.501, 18.261], [7.72, 4.452, 19.83], [9.698, 8.982, 19.336], [5.319, 10.578, 15.726], [7.174, 7.614, 22.311], [1.61, 3.88, 21.528], [5.47, 7.636, 23.53], [10.69, 3.804, 23.117], [10.273, 1.55, 15.687], [1.074, 9.263, 15.301], [8.946, 3.092, 16.017], [9.394, 3.783, 14.195], [1.237, 0.414, 16.463], [8.503, 1.588, 20.755], [3.131, 4.87, 17.484], [9.766, 9.394, 22.933], [2.433, 4.324, 19.766], [4.048, 5.491, 19.428], [10.22, 3.805, 19.15], [9.932, 1.708, 19.183], [8.232, 8.372, 23.704], [8.519, 6.496, 21.166], [9.382, 5.423, 22.691], [5.899, 2.27, 21.704], [1.286, 4.07, 17.876], [2.923, 2.43, 22.055], [5.102, 5.711, 21.283], [0.669, 10.482, 19.862], [2.538, 5.336, 22.534], [3.187, 0.313, 23.297], [8.691, 9.327, 21.222], [6.594, 4.192, 21.549], [5.286, 3.852, 19.645], [1.056, 1.965, 17.999], [0.691, 9.089, 17.777], [10.465, 7.083, 23.177], [4.382, 9.25, 22.767], [7.841, 6.98, 16.69], [4.331, 1.328, 16.798], [4.839, 3.971, 23.612], [5.7, 0.331, 23.257], [8.227, 3.611, 22.596], [7.382, 2.059, 15.582], [0.62, 7.671, 19.92], [9.479, 5.677, 19.44], [8.445, 2.436, 17.944], [9.593, 2.115, 22.474], [8.674, 7.353, 18.566], [0.414, 0.666, 23.084], [3.088, 7.15, 20.141], [6.682, 3.463, 18.21], [7.036, 0.431, 21.631], [8.835, 4.87, 12.691], [8.167, 3.861, 11.069], [3.085, 7.664, 22.993], [1.896, 0.534, 21.564], [2.578, 1.756, 15.626], [1.502, 7.141, 21.786], [6.007, 9.085, 21.364], [2.908, 7.773, 17.465], [0.237, 5.423, 21.124], [1.044, 9.11, 21.9], [0.667, 3.93, 15.997], [1.11, 7.472, 16.348], [3.09, 10.502, 17.69], [7.384, 10.626, 16.762], [7.912, 4.863, 16.953], [0.295, 4.039, 12.139], [1.171, 8.937, 12.176], [6.763, 0.931, 13.709], [3.238, 0.209, 12.264], [1.007, 1.047, 13.365], [1.14, 2.954, 14.287], [5.396, 5.826, 17.755], [8.046, 10.001, 15.05], [9.594, 8.813, 14.02], [5.786, 3.836, 11.318], [5.014, 2.228, 12.568], [6.438, 6.93, 13.182], [9.548, 7.356, 15.824], [4.808, 8.334, 16.277], [6.807, 8.714, 17.257], [6.565, 7.241, 15.085]]}, "run_times": ["melt and quench of 2 cells with the learned potential PET-MAD, 64 runs (164 atoms): 1,963 to 5,732 s each on 4 vCPUs (AMD EPYC, Intel Xeon).", "r²SCAN relaxation, 127 runs (164 atoms): 104 to 916 s each on 16 vCPUs (AMD EPYC, Intel Xeon).", "HSE06 single point, 4 runs (164 atoms): 477 to 692 s each on 16 vCPUs (AMD EPYC, Intel Xeon)."]}